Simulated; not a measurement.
{"formula": "KRaEuWO6", "space_group": "F-43m", "property": "orbital make-up of the electronic states", "method": {"name": "r²SCAN, with Löwdin's projections of the states", "program": "our DFT code", "known_error": "In our tests on 61 crystals, our DFT code and VASP agreed within 0.05 eV on a centre and 1 point on a share nine times in ten, but another choice of orbitals often changes a share by 10 to 60% of itself, and typically moves a centre by 0.1 eV, or by 0.3 for an early metal's d and 0.7 for a metal's p."}, "notes": ["Our DFT code projects the states on free atoms' orbitals, made orthogonal by Löwdin's method, and our own script averages over energy, so counts and shares are approximate.", "A shell's centre is the mean energy of the middle 80% of its filled states, over all its element's atoms, and its marks are the means around their 10% and 90% points. Its count includes its share of the bonds, so a formally empty shell has one too.", "What a shell has below the lowest energy that is counted, as in the 2s bands of N, O and F, is left out, so its count can be short.", "Energies are from the valence-band top, and states are counted down to −12 eV, or −17 for K 3p. A shell may have gaps between its marks, so its centre is a mean and needn't be a level. Weight in a distant band can pull a mark far out, and the centre too.", "The shares of the highest filled and the lowest empty state are means over any states that are degenerate with them. Those within 0.3 eV can differ, since a flatter band nearby can outweigh that state.", "The rest of the states lies in shells that aren't named, such as most elements' outer s, or in no orbital, as between the atoms. Most metals' empty p shells aren't projected on, so their neighbours' counts and shares take in part of that weight.", "The empty d shell of Ra is projected on for the shares, and not for the counts.", "The d shells of Ra and Eu are wide enough to take in part of the neighbours' states, so their weight in the filled states can be too high.", "These states are calculated without spin–orbit coupling, which would split Eu 4f and W 5d.", "The remaining notes are on the crystal's structure and ground state.", "Nearly all the compounds of Ra from which the hull is built are copies of like elements' compounds, so a missing competing phase is likelier than usual.", "r²SCAN puts Eu's filled 4f levels too high, which narrows the gap of a compound of divalent Eu or closes it, and its volume can be 5% too small. It also binds trivalent Eu too weakly, by about 0.6 eV for each Eu atom beyond its usual error, in our test against measurement.", "Beside the open 4f shell of trivalent Ce, Eu or Yb, the gap in r²SCAN usually opens at the 4f levels, and was 4 to 8 times too narrow in our tests on five oxides.", "r²SCAN can choose the wrong magnetic order, or give one to a crystal that really has none."], "caution": "The crystal's structure or ground state is in some doubt; see the notes after the results.", "structure": {"cell": {"a": 8.468}, "sites": [["K", "4a", 0, 0, 0], ["Ra", "4b", 0.5, 0.5, 0.5], ["Eu", "4c", 0.25, 0.25, 0.25], ["W", "4d", 0.75, 0.75, 0.75], ["O", "24g", 0.5222, 0.25, 0.25]], "relaxed_in": "r²SCAN", "starting_structure": "a guess, made by putting other elements into another crystal's structure, with its cell estimated from like compounds, by learned potentials and a fit to DFT's volumes"}, "values": {"filled_shells": {"K 3p": {"electrons_per_atom": 6.0, "centre_eV": -12.07, "lower_mark_eV": -12.1, "upper_mark_eV": -12.0}, "Eu 5d": {"electrons_per_atom": 1.3, "centre_eV": -2.87, "lower_mark_eV": -6.3, "upper_mark_eV": -1.3}, "Eu 4f": {"electrons_per_atom": 6.2, "centre_eV": -0.96, "lower_mark_eV": -1.9, "upper_mark_eV": -0.2}, "W 5d": {"electrons_per_atom": 3.0, "centre_eV": -4.19, "lower_mark_eV": -4.9, "upper_mark_eV": -3.7}, "O 2p": {"electrons_per_atom": 5.0, "centre_eV": -2.2, "lower_mark_eV": -4.4, "upper_mark_eV": -0.6}}, "shares_within_0.3_eV_of_the_valence_band_top_percent": {"Eu 4f": 61, "O 2p": 35, "W 5d": 1, "the rest": 2}, "shares_within_0.3_eV_of_the_conduction_band_bottom_percent": {"Eu 4f": 85, "O 2p": 12, "W 5d": 1, "the rest": 2}, "shares_of_the_highest_filled_state_percent": {"Eu 4f": 51, "O 2p": 46, "Ra 6d": 1, "the rest": 2}, "shares_of_the_lowest_empty_state_percent": {"Eu 4f": 94, "O 2p": 3, "W 5d": 1, "the rest": 2}, "other_spins_edge_below_the_valence_band_top_eV": 0.35, "other_spins_edge_above_the_conduction_band_bottom_eV": 2.28, "top_and_bottom_have_opposite_spins": false}, "ground_state": {"method": "r²SCAN", "program": "our DFT code", "energy_above_hull_meV_per_atom": 1, "magnetic_order": "ferromagnetic", "kind_of_order_is_decided_in_this_method": false}, "notes_on_the_results": {"notes": ["The highest energy at which K 3p holds most of the states is −11.99 eV, and the next band begins 2.20 eV above that.", "The remaining notes are on the crystal's structure and ground state.", "Its Eu has a moment of about 6 μB, which marks it as trivalent, or nearly so. The real trivalent ion has no moment in its ground state, since its orbital moment, which is left out here, cancels its spin. r²SCAN also puts its one empty majority-spin 4f level at or just above the Fermi level, which closes any real gap or makes it far too narrow.", "The magnetic order is undecided, since the lowest states are too close to rank with confidence.", "A distortion to a lower symmetry strains the crystal by up to 0.4%, which is averaged out in the structure that is given."]}, "run_times": {"this_property": ["Our DFT code, r²SCAN single point with density of states, 2 runs (10 atoms, 6×6×6 k-mesh, 12×12×12 k-mesh for the density of states, spin-polarised): 82 to 90 s each on 16 vCPUs (Intel Xeon).", "Of these, the runs added for the analysis of the shells (methods run: r²SCAN) used 22 vCPU-minutes.", "Of these, the runs added for the analysis of the band edges (methods run: r²SCAN) used 24 vCPU-minutes.", "A calculation may also rest on runs that weren't added for it."]}}